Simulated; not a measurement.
{"formula": "V2O3F", "space_group": "Amm2", "property": "effective masses", "method": {"name": "r²SCAN+U without spin–orbit coupling or phonons, as the bare bands' conductivity masses, averaged over each edge's carriers at 300 K", "program": "The DFT code and BoltzTraP2 26.3.1"}, "notes": ["A carrier's mass is the harmonic mean over directions.", "The distance to the next band is the least at one k-point, among the states within 0.1 eV of the edge.", "A density-of-states mass is that of one band with both spins which would hold as many carriers.", "The moments are held in their order, which a real crystal may have lost at 300 K. Another order, even of nearly the same energy, can halve or double a heavy mass.", "Values are capped at 50 mₑ. A heavier mass is only rough, and the interpolation's noise can make it far too light.", "These masses can depend strongly on the U, and with the same U two codes differed by a quarter in one of our tests. Real carriers in such a crystal may hop as small polarons, which are left out.", "Coordinates of k are in the reciprocal axes of the conventional cell.", "The remaining notes are on the crystal's structure and ground state.", "In our tests on oxides, the gap in r²SCAN with a U missed measured ones by 0.5 eV on average, and was about as often too wide as too narrow.", "r²SCAN+U can choose the wrong magnetic order, or give one to a crystal that really has none."], "caution": "Some of these results are doubtful; see the notes after them.", "values": {"electron_mass_mₑ": 3.2, "electron_masses_by_direction_mₑ": {"along b": 1.1, "along c": 23, "along a": "over 50"}, "electron_density_of_states_mass_mₑ": 4.9, "effective_density_of_conduction_states_at_300_K_per_cm3": 2.7e+20, "conduction_bottom_at": "near k = (0, 0.54, 0)", "distance_to_the_next_conduction_band_of_its_spin_eV": 0.02, "distance_to_the_conduction_bottom_of_the_other_spin_eV": 1.24, "hole_mass_mₑ": 2.7, "hole_masses_by_direction_mₑ": {"along c": 1.8, "along b": 2.0, "along a": 20}, "hole_density_of_states_mass_mₑ": 1.7, "effective_density_of_valence_states_at_300_K_per_cm3": 5.5e+19, "valence_top_at": "zone-boundary point k = (0.5, 0, 1)", "distance_to_the_next_valence_band_of_its_spin_eV": 0.02, "distance_to_the_valence_top_of_the_other_spin_eV": 1.84}, "structure": {"cell": {"a": 14.87, "b": 6.286, "c": 6.759}, "sites": [["V", "2a", 0, 0, 0], ["V", "2b", 0.5, 0, 0.4555], ["V", "4c", 0.1004, 0, 0.4505], ["V", "4c", 0.1997, 0, 0.9047], ["V", "4c", 0.3004, 0, 0.4555], ["V", "4c", 0.3999, 0, 0.9079], ["O", "2a", 0, 0, 0.2557], ["O", "4c", 0.2008, 0, 0.647], ["O", "4c", 0.4002, 0, 0.648], ["O", "4e", 0.5, 0.194, 0.9498], ["O", "8f", 0.0998, 0.1937, 0.9515], ["O", "8f", 0.2996, 0.194, 0.9492], ["F", "2a", 0, 0, 0.6481], ["F", "4c", 0.1994, 0, 0.252], ["F", "4c", 0.3999, 0, 0.2508]], "relaxed_in": "r²SCAN+U (U = 1 eV on V)", "starting_structure": "a calculated one from the Materials Project"}, "ground_state": {"method": "r²SCAN+U", "program": "dft", "energy_above_hull_meV_per_atom": 3, "magnetic_order": "ferromagnetic"}, "notes_on_the_results": {"notes": ["Electrons, whose edge lies at a point near k = (0, 0.54, 0): 1.14 mₑ along b, 22.6 along c and 110 along a, with a harmonic mean of 3.22. Their density-of-states mass, that of one band with both spins which would hold as many carriers as all their valleys do, is 4.87 mₑ. At the edge's own wavevector, the next band of its spin lies 0.15 eV higher. Among the states within 0.1 eV of the edge, that vertical distance falls to about 0.02 eV. The other spin's edge lies about 1.24 eV higher.", "The gap of these bands, 0.59 eV, is well under HSE06's, 2.00, but HSE06 can overstate the gaps of such compounds, so either may be the nearer.", "The real crystal may be a metal, without these band edges."], "on_the_method": {"known_error": "We have no test on magnets or on bands as narrow as its electrons', whose masses depend strongly on the functional and the U, and whose real carriers often hop as small polarons."}}, "run_times": {"this_property": ["r²SCAN+U single point with band energies, 6 runs (30 atoms, 128 k-points, spin-polarised): from 21 s (bands at 1 k-point) to 2.6 min (bands at 320 k-points) on 16 vCPUs (AMD EPYC), summing to 9.2 min.", "BoltzTraP2, band interpolation and Boltzmann transport (30 atoms, 16 bands, 469 irreducible k-points): 14 s on 4 vCPUs (Intel Xeon).", "Together these used 2.5 vCPU-hours."]}}